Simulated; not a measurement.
{"formula": "CaZn2As2", "space_group": "P-3m1", "property": "Seebeck coefficient against doping and temperature", "of": {"carriers": "holes"}, "method": {"name": "Boltzmann equation at a constant relaxation time, on r²SCAN's bands with spin–orbit coupling", "program": "The DFT code and BoltzTraP2 26.3.1", "known_error": "In our tests on 18 doped crystals with gaps under 1 eV in r²SCAN, it missed 76 measured coefficients by 24 μV/K in the median, and nine in ten by under 100."}, "notes": ["BoltzTraP2 interpolated the bands from 440 k-points that symmetry leaves distinct, and misses further points near the edges by about 1 meV.", "Each mass is that of one parabolic band with as many holes and the same conductivity or Seebeck coefficient. Those are of the holes alone, and count the undoped crystal's own among them.", "The values without an axis are for grains of all orientations side by side.", "While one sign of carrier conducts, the coefficient depends on how the relaxation time changes with energy, and not on its length. The second set of values has scattering in proportion to the density of states, which in doped crystals missed measurements by more, nearly always falling short, and sometimes had the wrong sign.", "Doping only moves the Fermi level in the static crystal's bands, which is crude at 10²¹ per cm³. Phonon drag and polarons are left out, and whether the crystal can be so doped or so heated isn't calculated."], "caution": "Some of these results are doubtful; see the notes after them.", "structure": {"cell": {"a": 4.146, "c": 6.99}, "sites": [["Ca", "1a", 0, 0, 0], ["Zn", "2d", "1/3", "2/3", 0.3691], ["As", "2d", "1/3", "2/3", 0.7404]], "relaxed_in": "r²SCAN", "starting_structure": "a measured one from the Crystallography Open Database"}, "values": {"net_doping_per_cm3": [1e+18, 1e+19, 1e+20, 1e+21], "seebeck_coefficient_microvolt_per_K": {"300 K": [370, 200, 78, 30], "600 K": [499, 308, 145, 58], "900 K": [362, 375, 200, 82]}, "seebeck_coefficient_with_scattering_by_density_of_states_microvolt_per_K": {"300 K": [266, 109, 37, 12], "600 K": [396, 211, 77, 22], "900 K": [337, 278, 117, 32]}, "seebeck_coefficient_by_axis_microvolt_per_K": {"a": {"300 K": [361, 192, 77, 30], "600 K": [493, 302, 142, 57], "900 K": [305, 370, 197, 82]}, "c": {"300 K": [406, 224, 82, 30], "600 K": [519, 324, 153, 58], "900 K": [545, 390, 209, 83]}}, "conductivity_over_relaxation_time_1e18_per_ohm_m_s": {"300 K": [0.084, 0.78, 6.8, 52], "600 K": [0.072, 0.7, 6.4, 51], "900 K": [0.085, 0.64, 6.1, 50]}, "conductivity_over_relaxation_time_by_axis_1e18_per_ohm_m_s": {"a": {"300 K": [0.1, 0.9, 7.3, 54], "600 K": [0.08, 0.78, 6.9, 53], "900 K": [0.097, 0.7, 6.5, 52]}, "c": {"300 K": [0.052, 0.54, 5.6, 48], "600 K": [0.054, 0.55, 5.4, 47], "900 K": [0.06, 0.53, 5.2, 46]}}, "undoped_seebeck_coefficient_microvolt_per_K": {"600 K": -267, "900 K": -201}, "undoped_seebeck_coefficient_with_scattering_by_density_of_states_microvolt_per_K": {"600 K": -132, "900 K": -66}, "undoped_seebeck_coefficient_by_axis_microvolt_per_K": {"a": {"600 K": -372, "900 K": -287}, "c": {"600 K": 594, "900 K": 405}}, "undoped_conductivity_over_relaxation_time_1e18_per_ohm_m_s": {"600 K": 0.0023, "900 K": 0.062}, "undoped_conductivity_over_relaxation_time_by_axis_1e18_per_ohm_m_s": {"a": {"600 K": 0.0031, "900 K": 0.082}, "c": {"600 K": 0.00076, "900 K": 0.023}}, "undoped_carriers_of_each_sign_per_cm3": {"600 K": 1.2e+16, "900 K": 3.5e+17}, "fermi_level_below_the_valence_band_top_eV": {"300 K": [-0.04, 0.03, 0.16, 0.49], "600 K": [-0.15, -0.03, 0.14, 0.48], "900 K": [-0.29, -0.11, 0.1, 0.46]}, "conductivity_mass_in_electron_masses": {"300 K": [0.33, 0.36, 0.42, 0.55], "600 K": [0.39, 0.4, 0.44, 0.55], "900 K": [0.43, 0.44, 0.47, 0.56]}, "seebeck_mass_in_electron_masses": {"300 K": [0.38, 0.44, 0.58, 0.99], "600 K": [0.53, 0.54, 0.63, 0.98], "900 K": [0.62, 0.63, 0.69, 0.96]}, "highest_power_factor_over_relaxation_time_1e10_W_per_m_K2_s": {"300 K": 4.8, "600 K": 17, "900 K": 34}, "doping_at_that_power_factor_per_cm3": {"300 K": 7e+20, "600 K": 8e+20, "900 K": 8e+20}, "seebeck_coefficient_at_that_power_factor_microvolt_per_K": {"300 K": 35, "600 K": 65, "900 K": 92}, "with_a_coefficient_of_at_least_100_microvolt_per_K": {"highest_power_factor_over_relaxation_time_1e10_W_per_m_K2_s": {"300 K": 4.3, "600 K": 15, "900 K": 34}, "doping_at_that_power_factor_per_cm3": {"300 K": 6e+19, "600 K": 3e+20, "900 K": 7e+20}, "seebeck_coefficient_at_that_power_factor_microvolt_per_K": {"300 K": 104, "600 K": 101, "900 K": 100}}, "gap_of_these_bands_eV": 0.78}, "ground_state": {"method": "r²SCAN", "program": "dft", "energy_above_hull_meV_per_atom": 0, "magnetic_order": "none"}, "notes_on_the_results": {"notes": ["The undoped crystal's own electrons and holes change the coefficient by 10 μV/K or more up to 10¹⁸ per cm³ at 900 K, and the second set's often at heavier doping and lower temperature too. Those values hang on the gap, and on giving electrons and holes the same relaxation time. r²SCAN usually makes a gap too narrow. HSE06 gives these bands a gap of 1.18 eV.", "The bands have a gap of 0.78 eV, against a gap of 0.87 eV without spin–orbit coupling.", "Within 0.3 eV of their top, the valence bands have maxima at Γ (one valley) and at Γ (one valley, 0.06 eV lower).", "The undoped values hang on the gap, and the coefficient above all on the assumption that electrons and holes have the same relaxation time. At 600 K they hold only for a perfect crystal, since a real one's defects can outnumber so few carriers. At 300 K the gap is too wide for the sums to give them.", "The highest power factor is sought among the dopings of 10¹⁷ to 10²¹ per cm³ that give the coefficient the carriers' own sign, and leave the Fermi level within 0.5 eV of the gap. At 300, 600 and 900 K its coefficient is under 100 μV/K in size, so the carriers' own conduction of heat would leave a poor thermoelectric.", "The remaining notes are on the crystal's structure and ground state.", "At its size, the gap in r²SCAN is typically 20 to 40% too narrow, by our tests, and can be under half the real one."]}, "run_times": {"this_property": ["r²SCAN+SOC single point with band energies, 4 runs (5 atoms, 240 k-points): from 10 s (bands at 54 k-points) to 14 s (bands at 218 k-points) on 16 vCPUs (AMD EPYC), summing to 47 s.", "BoltzTraP2, band interpolation and Boltzmann transport (5 atoms, 6 bands, 440 irreducible k-points): 21 s on 4 vCPUs (Intel Xeon).", "BoltzTraP2, band interpolation and search for valleys (5 atoms, 6 bands, 440 irreducible k-points): 21 s on 4 vCPUs (Intel Xeon).", "Together these used 15 vCPU-minutes."]}}